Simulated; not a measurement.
{"fragment": "Ti(CH2)(CH3)", "formula": "TiC2H5", "face": "C49-TiSi₂(021)", "about": "Part of a network of reactions for the thermal atomic layer deposition of TiSi2 on itself. The slab was cut from the crystal at rev-vdW-DF2's lattice (a = 3.537, b = 13.585, c = 3.572 Å), and is 8.6 Å thick, with its lowest 56% of atoms held and Si outermost. In rev-vdW-DF2 it had the lowest surface energy, by only 0.1%, of 34 endings of 9 low-index faces that aren't polar, each in its smallest cell, at chemical potentials midway between those of the film's equilibria with its two neighbouring solids. In rev-vdW-DF2's tests of this slab with Cl, CO and an adatom, a finer k-mesh than the energies' moved an energy of adsorption by up to 0.010 eV (0.7%), a wider cell (where the site was the same) by 0.01 eV (0.8%), and more held layers by 0.04 eV (3.3%), where the percentages are of those energies' mean size. By rev-vdW-DF2's static energies this ending would take up more Si even at the film's Si-poor limit, so a lone fragment here binds to a face that would probably be partly covered. The solid TiSi2 of a cycle's reactions is the usual form, against which this one's static energy is -0.015 eV an atom in rev-vdW-DF2. The film is taken to be this form of the crystal, though it may grow in another, or be amorphous.", "method": "Plane-wave PAW DFT. rev-vdW-DF2 made the structures and vibrations, from starts that learned potentials proposed, and r²SCAN+rVV10, optB88-vdW and RPBE are single points on those structures. optB88-vdW is close kin to rev-vdW-DF2, so their agreement shows little, and RPBE has no dispersion, so it binds large fragments too weakly. A star marks what is adsorbed. Each fragment is alone in its cell on a clean face, where a film that grows is crowded and rough. Energies are electronic, with no zero-point energy unless they say so. The slab is Ti30Si60, with its lowest 50 atoms held, in a cell of 1.36 nm² by 25 Å, with a dipole correction. Its k-mesh is 2×2 shifted for structures and 3×3 for energies, which are extrapolated from a Gaussian smearing of 0.2 eV. Each energy had a search for lower electronic states. rev-vdW-DF2's also tested for a magnet, and the other methods have spin only where it found one. Free molecules and solids were relaxed in rev-vdW-DF2 too, in cells and meshes of their own, and each method has one cutoff for them and the slab. Atoms count as bonded within 1.22 times the sum of their covalent radii plus 0.1 Å, and hollows of different stacking aren't told apart. Wavenumbers are with the slab held still, so by the reduced mass the stretch of a bond to one of its atoms is too low, by up to about half where that atom is much the lighter.", "search": "The learned potential PET-MAD relaxed 112 starts, which were made by docking it at random sites. It then tried 64 changes to the lowest. Another learned potential relaxed 144 more starts. DFT relaxed 5 of the proposed structures.", "known_errors": ["Against 9 binding energies of H, O and small molecules on Ru, Rh and Ir, derived from measurements, the mean absolute error was 0.33 eV (29% of the mean size) in rev-vdW-DF2, 0.49 (43%) in r²SCAN+rVV10, 0.33 (29%) in optB88-vdW and 0.29 (25%) in RPBE. In rev-vdW-DF2, all of them were too strong. RPBE's error is mostly that of NH₃ and two alkanes, which it binds too weakly or not at all. In rev-vdW-DF2, 7 differences between them of over 0.2 eV (0.61 on average) were 25% off, and 100% had the right sign. So rev-vdW-DF2 missed our pass mark (0.2 eV and 25%, with differences under 50% off and 85% right in sign). Trends between faces are barely tested. No measured case had a halogen, a precursor or a large ligand, or was on Mo or a compound.", "In all 26 whole reactions that were checked against tabulated enthalpies (of metal halides, carbonyls and RuO₄), all four methods put the way from the gaseous precursor to the film too far uphill, by a mean 1.6 to 1.9 eV a molecule (47% to 57% of the mean size). Their spread doesn't show this error, and how it's shared among the steps is unknown.", "A random 75 early fragments were searched again, about three times as hard and from another seed. In rev-vdW-DF2 that found a state over 0.1 eV lower (3% of a mean formation energy) in 6 of them, by at most 0.8 eV. The larger ones among them had had about 50 to 65 starts on PET-MAD, where later ones have 112."], "first_starts_that_became_something_else_on_PET-MAD": {"Ti(CH3)* + CH2*": 11, "Ti(CH2)* + CH3*": 4}, "formation_energy_eV": {"reaction": "Ti(solid) + 2 CH4(g) → Ti(CH2)(CH3)* + 1.5 H2(g)", "rev-vdW-DF2": 0.19, "r²SCAN+rVV10": 0.02, "optB88-vdW": 0.21, "RPBE": 0.95, "range": "0.93 eV, 272% of their mean size (0.19 eV without RPBE)", "signs": "too near zero to tell"}, "in_rev-vdW-DF2": {"bonded": "Ti to 3 Si and 3 Ti; C to 1 Si and 2 Ti", "bonds_to_the_slab_Å": {"Ti1–Si(s)": [2.44, 2.46, 2.76], "Ti1–Ti(s)": [3.09, 3.19, 3.4], "C2–Si(s)": [1.88], "C2–Ti(s)": [2.4, 2.61]}, "own_bonds_Å": {"Ti1–C2": 2.13, "C2–H3": 1.11, "Ti1–H4": 2.1, "C2–H4": 1.16, "Ti1–C5": 2.08, "C5–H6": 1.1, "C5–H7": 1.1, "C5–H8": 1.11}, "bader_charge_e": -0.32, "bader_charges_e": {"Ti1": 1.43, "C2": -1.29, "H3": 0.08, "H4": -0.07, "C5": -0.49, "H6": 0.0, "H7": 0.01, "H8": 0.0}, "work_function_eV": {"clean": 4.95, "with_it": 4.69}, "d_band_centre_of_the_bonded_atoms_when_clean_eV": 1.01, "largest_move_of_a_slab_atom_Å": 0.34, "wavenumbers_cm-1": "68 89 122 167 220 225 263 324 350 374 445 512 639 722 857 1078 1339 1353 1356 2357 2895 2903 2973 2992", "poses_and_their_eV_above_it_on_the_structures_mesh": [["Ti to 3 Si and 3 Ti; C to 1 Si and 2 Ti", 0.0], ["Ti to 4 Si and 2 Ti; C to 1 Si and 1 Ti; C to 1 Si", 0.2], ["Ti to 3 Si and 3 Ti; C to 1 Si and 2 Ti; C to 1 Si", 0.23], ["Ti to 2 Si and 1 Ti; C to 1 Si and 1 Ti", 0.26]], "structure_Å": "Ti1 0.00 0.00 0.87; C2 1.34 1.66 0.77; H3 1.09 2.00 1.80; H4 1.97 0.71 1.00; C5 -0.27 -0.33 2.91; H6 -0.73 0.53 3.43; H7 0.65 -0.62 3.43; H8 -0.98 -1.19 2.96; Si(s) 0.02 -0.03 -1.89; Ti(s) -1.69 -1.99 -1.31; Ti(s) 2.53 0.23 -1.05; Ti(s) -0.06 2.46 -1.00; Si(s) 0.86 -1.97 -0.31; Si(s) -2.05 0.55 -0.32; Si(s) 2.51 2.91 0.01"}, "run_times": ["a search for a fragment's poses with the learned potential PET-MAD (98 atoms): 582 s on 16 vCPUs (Intel Xeon).", "relaxations with a learned potential, and not DFT (98 atoms): 25 s on one shared H100.", "rev-vdW-DF2 relaxation of a slab, 6 runs (90 to 98 atoms): 52 to 530 s each on 16 vCPUs (AMD EPYC, Intel Xeon).", "rev-vdW-DF2 single point on a slab, with a search for lower electronic states, 3 runs (90 to 98 atoms): 31 to 439 s each on 16 vCPUs (AMD EPYC, Intel Xeon).", "r²SCAN+rVV10 single point on a slab, with a search for lower electronic states, 2 runs (90 to 98 atoms): 119 to 840 s each on 16 vCPUs (AMD EPYC, Intel Xeon).", "optB88-vdW single point on a slab, with a search for lower electronic states, 2 runs (90 to 98 atoms): 33 to 51 s each on 16 vCPUs (AMD EPYC).", "RPBE single point on a slab, with a search for lower electronic states, 2 runs (90 to 98 atoms): 44 to 48 s each on 16 vCPUs (AMD EPYC).", "rev-vdW-DF2 force constants of an adsorbate by finite differences in the DFT code, 2 runs (98 atoms): 368 to 569 s each on 16 vCPUs (AMD EPYC, Intel Xeon)."]}